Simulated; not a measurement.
{"material": "amorphous Er₀.₆Al₀.₄O₁.₅ on 4H-SiC", "family": "amorphous insulators on GaN and silicon carbide", "design": {"channel": "4H-SiC", "host": "Er", "guest": "Al", "share": 0.4, "nitrogen": 0}, "what": "one cell of amorphous Er₀.₆Al₀.₄O₁.₅", "formula": "Al17Er25O63", "method": "Quenched from the melt with the learned potential PET-MAD, which also gave the vibrations, and relaxed with its cell in r²SCAN (our DFT code). The gap with vibrations is from one snapshot, so its difference from the gap at rest is noisy. A gap is at Γ. It passes over one filled level for every 20 anions, and up to as many empty ones that are spread over fewer than ten atoms. The optical permittivity is from r²SCAN in VASP.", "check_against_measurements": {"summary": "Barriers for holes were compared with 18 photoemission values from three groups, mostly of simple oxides on GaN. A change of insulator within one group's values was 0.63 eV off, against 1.03 eV for predicting no change, but among the metal oxides alone it was hardly better than predicting no change. Barriers for electrons failed the same check (1.6 eV off, no better than no change), and oxynitrides, the interface's own dipole and the other properties are unchecked.", "properties": {"barrier for holes": {"bar": "missed, with an error in a change of 0.63 eV, where 0.5 was allowed and predicting no change gives 1.03", "least_change_taken_as_resolved": "0.65 eV"}}, "failed": {"barrier for electrons": "an error in a change of 1.63 eV, against a bar of 0.50 and 1.60 for predicting no change"}}, "known_limit": "Against 12 measured cases on GaN and SiC, ten of this method's conduction edges were within about 0.8 eV, as often high as low. MgO's was about 3 eV too low, and that of an oxide of Al and Ti 1.5 eV too high. So a change in the barrier for electrons between insulators was no better than predicting none. Where our DFT code holds a lanthanide's 4f shell in the core, it uses pslibrary's PAW files with an added f projector. That projector was set by agreement with VASP, so a repeat in VASP isn't wholly independent.", "caveats": ["The learned potential treated Er as Y. DFT has Er with its 4f shell in the core, so the edges leave out any 4f levels.", "By our own rule, a cell is partly crystallised if its cations' strongest Bragg peak is over half a perfect crystal's. Glassy ones have 0.15 to 0.4 of it, and some lie between.", "The hybrid's gaps of these glasses can miss those of real films by about 2 eV either way. Silica's is 9.9 eV against a measured 8.9 (Afanas'ev and Stesmans, 2000), and MgO's barriers on GaN are 2.3 eV for holes and 0.1 for electrons, against a measured 1.2 and 2.8 (Supardan and colleagues, 2019)."], "quench_ps": 13.8, "partly_crystallised": false, "density_g_cm3": 6.547, "optical_permittivity_zz": 3.292, "gap_ev": {"r2scan": 4.318, "hse06": 5.349, "dielectric_dependent_pbe0": 6.593, "dielectric_dependent_pbe0_with_vibrations": 6.406}, "cations": {"Al": {"anions_around": 4.059, "median_bond_angstrom": 1.767}, "Er": {"anions_around": 6.28, "median_bond_angstrom": 2.251}}, "largest_force_left_ev_angstrom": 0.022, "structure_from_learned_potential": {"lattice_angstrom": [[11.423, 0.0, 0.0], [0.0, 11.423, 0.0], [0.0, 0.0, 11.423]], "sites_fractional": [["O", 0.5754, 0.7941, 0.5063], ["O", 0.4613, 0.8557, 0.0513], ["O", 0.7321, 0.4827, 0.0892], ["O", 0.968, 0.4497, 0.9232], ["O", 0.4559, 0.8768, 0.8237], ["O", 0.2217, 0.488, 0.8552], ["Er", 0.6679, 0.2096, 0.779], ["Er", 0.2683, 0.5116, 0.4199], ["Er", 0.5646, 0.606, 0.4596], ["O", 0.3104, 0.2085, 0.8973], ["Er", 0.3525, 0.586, 0.7212], ["O", 0.6831, 0.611, 0.2924], ["O", 0.5655, 0.3514, 0.8621], ["Er", 0.0837, 0.9462, 0.379], ["Er", 0.2104, 0.3054, 0.7596], ["O", 0.7472, 0.0181, 0.1035], ["Al", 0.3342, 0.0919, 0.5356], ["Er", 0.4072, 0.8313, 0.4013], ["O", 0.7577, 0.9286, 0.5964], ["O", 0.2015, 0.314, 0.3831], ["Al", 0.0888, 0.5474, 0.91], ["Al", 0.4048, 0.7772, 0.9262], ["Er", 0.5942, 0.863, 0.6831], ["O", 0.2297, 0.7349, 0.7033], ["O", 0.4381, 0.628, 0.8976], ["O", 0.0774, 0.7887, 0.1866], ["Al", 0.8371, 0.9489, 0.725], ["O", 0.302, 0.2483, 0.1363], ["O", 0.7483, 0.6027, 0.5508], ["O", 0.0322, 0.6736, 0.8457], ["Al", 0.9912, 0.1785, 0.2443], ["O", 0.3066, 0.436, 0.6182], ["O", 0.2113, 0.9703, 0.7455], ["O", 0.2507, 0.4797, 0.231], ["Er", 0.4622, 0.2649, 0.0093], ["O", 0.9952, 0.1579, 0.3965], ["Al", 0.2149, 0.3317, 0.2302], ["O", 0.6856, 0.0798, 0.4235], ["O", 0.0702, 0.2923, 0.1724], ["Al", 0.2333, 0.8749, 0.6284], ["O", 0.0666, 0.2167, 0.875], ["O", 0.6447, 0.7028, 0.7743], ["O", 0.9871, 0.5014, 0.6914], ["Er", 0.1234, 0.8575, 0.8741], ["Er", 0.6179, 0.9509, 0.9787], ["Al", 0.5236, 0.7635, 0.1624], ["Al", 0.9161, 0.2011, 0.8567], ["O", 0.565, 0.849, 0.281], ["O", 0.5578, 0.0614, 0.6774], ["O", 0.3374, 0.1902, 0.658], ["Er", 0.8402, 0.5297, 0.3988], ["O", 0.2627, 0.917, 0.3143], ["Al", 0.7513, 0.6259, 0.1512], ["Er", 0.9157, 0.913, 0.1355], ["O", 0.4557, 0.1554, 0.4674], ["O", 0.098, 0.2951, 0.6011], ["O", 0.7314, 0.9011, 0.8364], ["O", 0.7177, 0.3891, 0.3658], ["O", 0.5428, 0.5209, 0.6417], ["O", 0.8948, 0.8905, 0.331], ["O", 0.1031, 0.5716, 0.0618], ["O", 0.3866, 0.6992, 0.2], ["Er", 0.3813, 0.0568, 0.7984], ["Al", 0.5886, 0.1165, 0.5351], ["O", 0.8459, 0.2252, 0.2256], ["O", 0.8681, 0.7112, 0.0848], ["O", 0.2601, 0.7452, 0.9735], ["O", 0.6467, 0.254, 0.5853], ["Er", 0.8, 0.2383, 0.4344], ["O", 0.8378, 0.2272, 0.9938], ["Al", 0.7488, 0.1722, 0.1125], ["Er", 0.5878, 0.411, 0.2329], ["O", 0.4731, 0.4538, 0.0746], ["Er", 0.9112, 0.3947, 0.0951], ["O", 0.8418, 0.3057, 0.7681], ["O", 0.6148, 0.245, 0.1369], ["O", 0.3621, 0.9385, 0.5653], ["Er", 0.4653, 0.3406, 0.5607], ["Er", 0.1696, 0.154, 0.0272], ["O", 0.8503, 0.09, 0.7763], ["O", 0.0884, 0.5545, 0.4942], ["Al", 0.0083, 0.6576, 0.1473], ["O", 0.1192, 0.8396, 0.5304], ["Er", 0.6, 0.5258, 0.9373], ["O", 0.9227, 0.5514, 0.2248], ["O", 0.4668, 0.4424, 0.3971], ["O", 0.957, 0.8898, 0.9546], ["O", 0.3734, 0.6602, 0.4807], ["O", 0.7664, 0.533, 0.8081], ["Er", 0.0462, 0.6915, 0.641], ["Al", 0.888, 0.445, 0.7923], ["Er", 0.3107, 0.5656, 0.071], ["Al", 0.0309, 0.4286, 0.5652], ["O", 0.047, 0.0526, 0.1801], ["Al", 0.1198, 0.2177, 0.4705], ["Er", 0.8471, 0.7452, 0.8797], ["O", 0.5469, 0.1097, 0.9161], ["O", 0.9393, 0.8333, 0.7235], ["O", 0.919, 0.3797, 0.4774], ["Er", 0.2564, 0.8571, 0.1387], ["Al", 0.6808, 0.5842, 0.6874], ["O", 0.2234, 0.9797, 0.9968], ["Er", 0.7213, 0.8955, 0.4075], ["O", 0.6349, 0.7003, 0.0727], ["O", 0.1926, 0.0856, 0.4826]]}, "structure_after_r2scan": {"lattice_angstrom": [[10.855, -0.174, 0.267], [-0.174, 11.442, -0.247], [0.267, -0.247, 11.548]], "sites_fractional": [["O", 0.5782, 0.7961, 0.4882], ["O", 0.4846, 0.8746, 0.0415], ["O", 0.7361, 0.4918, 0.0934], ["O", 0.9532, 0.4653, 0.9418], ["O", 0.455, 0.8863, 0.8221], ["O", 0.2225, 0.4869, 0.8513], ["Er", 0.6465, 0.2284, 0.762], ["Er", 0.2547, 0.5096, 0.4326], ["Er", 0.5615, 0.6061, 0.4729], ["O", 0.3047, 0.2284, 0.892], ["Er", 0.3682, 0.5774, 0.7319], ["O", 0.6866, 0.601, 0.3078], ["O", 0.5634, 0.3675, 0.8693], ["Er", 0.0999, 0.9158, 0.3787], ["Er", 0.2006, 0.3094, 0.7564], ["O", 0.7347, 0.0084, 0.0741], ["Al", 0.3227, 0.0748, 0.5367], ["Er", 0.4211, 0.8251, 0.3769], ["O", 0.7696, 0.9168, 0.5986], ["O", 0.2152, 0.3082, 0.3855], ["Al", 0.0919, 0.5517, 0.919], ["Al", 0.414, 0.786, 0.9276], ["Er", 0.5819, 0.8604, 0.6644], ["O", 0.2365, 0.7191, 0.7], ["O", 0.4459, 0.6352, 0.9173], ["O", 0.1088, 0.796, 0.2056], ["Al", 0.8369, 0.9365, 0.731], ["O", 0.2976, 0.2514, 0.1307], ["O", 0.7546, 0.6045, 0.5547], ["O", 0.0361, 0.6763, 0.8577], ["Al", 0.9998, 0.1653, 0.2452], ["O", 0.2981, 0.4413, 0.6112], ["O", 0.2129, 0.9578, 0.7292], ["O", 0.2464, 0.4862, 0.2439], ["Er", 0.4597, 0.2748, 0.0096], ["O", 0.9895, 0.1776, 0.3954], ["Al", 0.216, 0.3351, 0.2348], ["O", 0.6899, 0.0669, 0.4297], ["O", 0.0623, 0.294, 0.1815], ["Al", 0.2412, 0.8507, 0.6191], ["O", 0.0565, 0.2152, 0.8672], ["O", 0.5489, 0.6782, 0.6951], ["O", 0.9841, 0.4965, 0.71], ["Er", 0.1355, 0.8596, 0.8701], ["Er", 0.6213, 0.9743, 0.934], ["Al", 0.5473, 0.7905, 0.1483], ["Al", 0.8964, 0.2003, 0.8706], ["O", 0.5979, 0.8604, 0.2721], ["O", 0.5508, 0.0571, 0.6729], ["O", 0.324, 0.184, 0.6562], ["Er", 0.8544, 0.5246, 0.4045], ["O", 0.2867, 0.9325, 0.3086], ["Al", 0.765, 0.6314, 0.1682], ["Er", 0.9044, 0.9361, 0.1444], ["O", 0.4469, 0.1424, 0.4621], ["O", 0.0841, 0.2921, 0.6007], ["O", 0.7228, 0.8546, 0.8202], ["O", 0.7833, 0.3725, 0.294], ["O", 0.5488, 0.4727, 0.6334], ["O", 0.9103, 0.8912, 0.3251], ["O", 0.1154, 0.581, 0.0676], ["O", 0.4001, 0.7285, 0.1942], ["Er", 0.3661, 0.0633, 0.802], ["Al", 0.5795, 0.1096, 0.5325], ["O", 0.8423, 0.1416, 0.2299], ["O", 0.8834, 0.7312, 0.1025], ["O", 0.2615, 0.7663, 0.9817], ["O", 0.6372, 0.2514, 0.5714], ["Er", 0.7951, 0.2313, 0.4146], ["O", 0.8463, 0.2323, 0.0183], ["Al", 0.7411, 0.1585, 0.1167], ["Er", 0.5988, 0.415, 0.2321], ["O", 0.473, 0.4601, 0.0916], ["Er", 0.9067, 0.4003, 0.1162], ["O", 0.8256, 0.3106, 0.7932], ["O", 0.6089, 0.243, 0.1382], ["O", 0.3666, 0.9244, 0.5487], ["Er", 0.4509, 0.3305, 0.5408], ["Er", 0.1626, 0.1654, 0.0163], ["O", 0.814, 0.0785, 0.8044], ["O", 0.0563, 0.5387, 0.4948], ["Al", 0.0231, 0.6753, 0.1573], ["O", 0.1224, 0.8086, 0.5247], ["Er", 0.6013, 0.5311, 0.9605], ["O", 0.9258, 0.5716, 0.2305], ["O", 0.4822, 0.4363, 0.3929], ["O", 0.9709, 0.9013, 0.9697], ["O", 0.3719, 0.6585, 0.4556], ["O", 0.753, 0.5623, 0.811], ["Er", 0.0405, 0.6804, 0.6536], ["Al", 0.872, 0.4558, 0.8145], ["Er", 0.3176, 0.5862, 0.0957], ["Al", 0.0013, 0.4165, 0.5796], ["O", 0.0758, 0.049, 0.1732], ["Al", 0.1214, 0.2131, 0.4719], ["Er", 0.8603, 0.7547, 0.9089], ["O", 0.5386, 0.1307, 0.8999], ["O", 0.956, 0.8359, 0.7418], ["O", 0.8694, 0.3772, 0.511], ["Er", 0.264, 0.8977, 0.1305], ["Al", 0.6659, 0.5732, 0.682], ["O", 0.2448, 0.0031, 0.97], ["Er", 0.7345, 0.8917, 0.4114], ["O", 0.6543, 0.6987, 0.0756], ["O", 0.1751, 0.0735, 0.4851]]}, "run_times": ["r²SCAN and HSE06 on the channel's crystal in our DFT code (8 atoms): 8 s on 16 vCPUs (Intel Xeon).", "melt, quench and vibrations of the glass with PET-MAD, 6 runs (105 atoms): 2,084 to 3,190 s each on 4 vCPUs (AMD EPYC).", "r²SCAN relaxation of the glass in our DFT code, 6 runs (105 atoms): 154 to 418 s each on 16 vCPUs (Intel Xeon).", "levels of the glass in our DFT code, once with HSE06 and twice with dielectric-dependent PBE0, 6 runs (105 atoms): 184 to 761 s each on 16 vCPUs (AMD EPYC, Intel Xeon).", "melt and quench of the insulator on the channel with PET-MAD, 10 runs (280 atoms): 566 to 3,637 s each on 16 vCPUs (AMD EPYC, Intel Xeon).", "r²SCAN relaxation of the stack in our DFT code, 10 runs (376 atoms): 188 to 374 s each on 16 vCPUs (AMD EPYC, Intel Xeon)."]}